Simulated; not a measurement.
{"formula": "RhTe6I3", "space_group": "R-3c", "property": "point defect", "of": {"defect": "Se on I's site"}, "method": {"name": "HSE06 supercell at one k-point, with the atoms held where r²SCAN+rVV10 left them after a search in PBEsol, and corrected for its size", "program": "VASP 6.6.1, with our DFT code for the band gap and the permittivities, and pydefect 0.10.1 for the correction", "known_error": "Only two deep acceptors' levels were checked, which were 0.06 and 0.13 eV deeper than measured; it binds localised holes less deeply than our study in r²SCAN, by up to 2 eV in the widest gaps."}, "notes": ["Charges from +1 to −1 were calculated, in a supercell of 60 atoms whose images lie 10.0 Å apart. There, at one mean-value k-point, away from Γ, VASP relaxed nine defect structures with PBEsol, and then, with r²SCAN+rVV10, the best at each charge that the defect held. A relaxation stops, often at its first step in the second functional, once it is predicted to gain under 4 meV more in the first or 8 meV in the second, and that gain is counted. One that runs out of steps may have up to 50 meV left. The size correction (after Kumagai and Oba) uses a static permittivity of 14 to 43 by axis.", "Only the nearest neighbours are listed, so longer bonds may be left out.", "The remaining notes are on the crystal's structure and ground state.", "Without spin–orbit coupling, a narrow gap in r²SCAN+rVV10 of a compound of Sb, Te, Hg or Tl can be too wide as well as too narrow.", "With spin–orbit coupling a gap in r²SCAN+rVV10 is usually too narrow, so it needn't be nearer the real one than the gap without."], "caution": "Some of these results are doubtful; see the notes after them.", "structure": {"cell": {"a": 15.436, "c": 9.989}, "sites": [["Rh", "6a", 0, 0, 0.25], ["Te", "36f", 0.0679, 0.1635, 0.095], ["I", "18e", 0.7319, 0, 0.25]], "relaxed_in": "r²SCAN+rVV10", "starting_structure": "a calculated one from the Materials Project"}, "values": {"host_band_gap_eV": 1.43, "stable_charges": [0, -1], "further_charges_may_be_stable": true, "transition_levels": [{"charges": "0/-1", "above_valence_band_eV": null, "below_conduction_band_eV": null}]}, "ground_state": {"method": "r²SCAN+rVV10", "program": "our DFT code", "energy_above_hull_meV_per_atom": 0, "magnetic_order": "none"}, "notes_on_the_results": {"notes": ["VASP then ran HSE06 on two of the defect's structures and on the perfect cell, with the atoms held. Those are the states that were stable in r²SCAN or might become so, and the hybrid hasn't tested any other charge. The valence-band top is the perfect cell's highest level, moved by r²SCAN's step from its k-point to the true top, and the gap of 1.4 eV is HSE06's by our DFT code. These values leave out spin–orbit coupling, which narrows the ground state's gap by 0.11 eV.", "A carrier is widely spread in the hybrid. In so small a cell its exchange with itself and the size correction then make its level too deep, so that isn't settled. In our tests such acceptors came out 0.15 to 0.35 eV deeper than measured.", "As the Fermi level rises through the gap, the defect's charge goes from 0 to −1. (0/−1) isn't settled, and came out 0.41 eV above the valence-band top and 1.02 eV below the conduction-band bottom. No positive state was found to be stable in the gap (but no starting structure put a second hole into the first one's distortion).", "Counting from the valence-band top, the study from r²SCAN+rVV10's energies, in the same gap, has (0/−1) at 0.40 eV. That study's energy at a charge of 0 isn't plain r²SCAN's, whose self-interaction tends to spread a carrier. The trapped hole's energy is taken from its orbital, as calculated in the same structure without that carrier.", "At a charge of −1, it has 2 Te at 2.67 Å and 2 I at 3.75 Å, where I had 2 Te at 3.09 Å and 2 I at 3.76 Å. At a charge of 0, with one unpaired electron and 44% of the atoms' spin on one Te, it has 2 Te at 2.54 to 2.77 Å and 2 I at 3.70 to 3.79 Å, where I had 2 Te at 3.09 Å and 2 I at 3.76 Å, and lies 0.3 Å off the site.", "At a charge of 0 a carrier has a wide orbital, which in so small a cell gains up to 0.06 eV too much by exchange with itself, so it may be bound that much less. With self-interaction taken out, the study in r²SCAN traps a hole 0.40 eV from the valence-band top, at a charge of 0. Methods can differ by half an eV or more on such a carrier, even on one structure.", "The remaining notes are on the crystal's structure and ground state.", "The ground state's band edges weren't searched for again with spin–orbit coupling, so its gap with that may be too wide."]}, "run_times": {"this_property": ["Our DFT code, r²SCAN single point, 2 runs (20 atoms): 26 s (3×3×3 k-mesh) and 47 s (4×4×4 k-mesh) on 4 vCPUs (AMD EPYC).", "Our DFT code, r²SCAN single point with band energies, 2 runs (20 atoms, 3×3×3 k-mesh): 15 s (bands at 25 k-points) and 18 s (bands at 37 k-points) on 16 vCPUs (AMD EPYC).", "Our DFT code, r²SCAN single point with band energies (20 atoms, 3×3×3 k-mesh, bands at 4 k-points): 22 s on 4 vCPUs (Intel Xeon).", "Our DFT code, HSE06 single point with band energies (20 atoms, 3×3×3 k-mesh, bands at 5 k-points): 4.5 min on 32 vCPUs (Intel Xeon).", "Our DFT code, r²SCAN DFPT Γ-point phonons, permittivity and Born charges with their ground state (20 atoms, 32 k-points, 250-point k-mesh for the density and further k-points of its own for the field's response): 5.4 min on 16 vCPUs (AMD EPYC).", "pydefect, finite-size charge corrections, 36 runs: 2 to 7 s each on 4 vCPUs (AMD EPYC), summing to 2.5 min.", "Its runs, timed or not, include those on the perfect crystal, and the semilocal search for the defect's structures."]}}